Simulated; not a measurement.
{"formula": "CePuVN4", "space_group": "P-1", "property": "band gap", "method": {"name": "HSE06, without phonons or spin–orbit coupling", "program": "dft", "known_error": "In our tests HSE06 left no gap in two magnets that are measured to have one of about 1 eV or more."}, "notes": ["The calculation keeps the crystal's symmetry, so it could miss a gap that needs orbitals or charges to order, or atoms to pair.", "The remaining notes are on the crystal's structure and ground state.", "r²SCAN leaves the 4f electron of trivalent Ce at the Fermi level, which can make an insulator a metal. A partly filled 4f shell has several states in r²SCAN, and a calculation can end in one that is up to 0.1 eV per atom above the lowest.", "A partly filled 5f shell has several states in r²SCAN, and a calculation can end in one that is up to 0.1 eV per atom above the lowest, with another gap and another ranking of the magnetic orders. In our tests, r²SCAN's volumes for metals with moments on plutonium ran from 6% too small to 10% too large. An order of the 5f electrons can distort a crystal far more here than it really does: in our tests it strained a cubic one by 3.5%.", "The ground state's moments on plutonium are the spins alone, without the orbital moments that spin–orbit coupling brings. The real moments on plutonium, and their order, may be quite different, and in many such metals they vanish.", "DFT can miss strong correlation in the 5f bands of plutonium, so the real states at the Fermi level may be quite different.", "r²SCAN can give a metal moments that are too large, or that the real one lacks, and can choose the wrong order."], "caution": "The crystal's structure or ground state is in some doubt; see the notes after the results.", "structure": {"cell": {"a": 6.767, "b": 7.484, "c": 7.585, "alpha": 89.95, "beta": 73.63, "gamma": 73.97}, "sites": [["Ce", "2i", 0.273, 0.184, 0.4093], ["Ce", "2i", 0.2803, 0.6769, 0.9515], ["Pu", "2i", 0.2802, 0.1804, 0.9496], ["Pu", "2i", 0.2835, 0.6812, 0.408], ["V", "2i", 0.0544, 0.4877, 0.7359], ["V", "2i", 0.0567, 0.9851, 0.7351], ["N", "1a", 0, 0, 0], ["N", "1b", 0, 0, 0.5], ["N", "1c", 0, 0.5, 0], ["N", "1g", 0, 0.5, 0.5], ["N", "2i", 0.0107, 0.2464, 0.2486], ["N", "2i", 0.0134, 0.2467, 0.744], ["N", "2i", 0.3392, 0.4261, 0.6656], ["N", "2i", 0.34, 0.9052, 0.6631], ["N", "2i", 0.3649, 0.4105, 0.1568], ["N", "2i", 0.3717, 0.9014, 0.1648]], "relaxed_in": "r²SCAN", "starting_structure": "a calculated one from the Alexandria database"}, "values": {"band_gap_eV": 0.0}, "ground_state": {"method": "r²SCAN", "program": "dft", "energy_above_hull_meV_per_atom": 16, "band_gap_eV": 0.0, "band_gap_with_spin_orbit_eV": 0.0, "magnetic_order": "ferromagnetic", "kind_of_order_is_decided_in_this_method": false}, "notes_on_the_results": {"notes": ["Neither spin has a gap at the Fermi level in HSE06.", "The remaining notes are on the crystal's structure and ground state.", "The crystal's relaxation began in space group Cmcm with 14 atoms in the primitive cell, and didn't keep that symmetry.", "The magnetic order is undecided, since an order that lay near or below parallel spins in rougher runs has no final run on this structure.", "Spin–orbit coupling takes the ground state's density of states at the Fermi level from 0.33 to 0.47 per eV per atom."]}, "run_times": {"this_property": ["HSE06 single point with band energies, 3 runs (28 atoms, 48 k-points, bands at 11 k-points, spin-polarised): 72 min to 2.0 h each on 32 vCPUs (AMD EPYC), summing to 5.0 h.", "PBEsol+U single point, 3 runs (28 atoms, 12 k-points, spin-polarised): 35 s to 4.5 min each on 4 vCPUs (AMD EPYC), summing to 5.8 min.", "PBEsol+U search for the lowest filling of the orbitals (28 atoms, 12 k-points, spin-polarised, light settings): 3.8 min on 4 vCPUs (AMD EPYC).", "Together these used 160 vCPU-hours."]}}